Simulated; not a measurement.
{"formula": "C16H12Cl2OS", "space_group": "P2_1", "property": "band gap", "method": {"name": "HSE06, without phonons or spin–orbit coupling, but for the values that name the coupling", "program": "dft", "known_error": ""}, "notes": ["Coordinates of k are in the reciprocal axes of the conventional cell."], "values": {"band_gap_eV": 2.15, "gap_type": "indirect", "valence_top_at": "zone-boundary point k = (0.5, 0, −0.5)", "conduction_bottom_at": "zone-boundary point k = (0, 0.5, 0.5)", "least_direct_gap_eV": 2.28, "least_direct_gap_at": "zone-boundary point k = (0, 0, 0.5)", "band_gap_with_spin_orbit_eV": 2.15}, "structure": {"cell": {"a": 12.859, "b": 3.798, "c": 13.993, "beta": 97.34}, "sites": [["C", "2a", 0.0055, 0, 0.2979], ["C", "2a", 0.0468, 0.0316, 0.3937], ["C", "2a", 0.0648, 0.8349, 0.2337], ["C", "2a", 0.1117, 0.4099, 0.9015], ["C", "2a", 0.1461, 0.8991, 0.4296], ["C", "2a", 0.1655, 0.7065, 0.268], ["C", "2a", 0.1815, 0.9323, 0.5308], ["C", "2a", 0.2051, 0.7363, 0.3637], ["C", "2a", 0.2678, 0.7879, 0.5815], ["C", "2a", 0.2886, 0.8454, 0.6849], ["C", "2a", 0.3845, 0.5797, 0.8306], ["C", "2a", 0.39, 0.7213, 0.7392], ["C", "2a", 0.4203, 0.1439, 0.2321], ["C", "2a", 0.4303, 0.001, 0.1425], ["C", "2a", 0.4723, 0.4648, 0.8895], ["C", "2a", 0.4894, 0.7502, 0.7095], ["H", "2a", 0.0011, 0.1623, 0.4432], ["H", "2a", 0.0716, 0.6065, 0.7259], ["H", "2a", 0.1177, 0.6933, 0.8912], ["H", "2a", 0.1323, 0.0903, 0.5721], ["H", "2a", 0.1426, 0.3422, 0.9754], ["H", "2a", 0.1542, 0.2673, 0.8511], ["H", "2a", 0.2109, 0.578, 0.2178], ["H", "2a", 0.2824, 0.6322, 0.3883], ["H", "2a", 0.3217, 0.6253, 0.5475], ["H", "2a", 0.308, 0.5594, 0.8544], ["H", "2a", 0.3441, 0.1716, 0.2564], ["H", "2a", 0.4655, 0.3503, 0.9592], ["O", "2a", 0.2244, -0.0174, 0.7317], ["S", "2a", 0.0231, 0.7727, 0.1116], ["Cl", "2a", 0.3183, 0.8725, 0.0681], ["Cl", "2a", 0.493, 0.4422, 0.4]], "relaxed_in": "r²SCAN+rVV10", "starting_structure": "a measured one from the Crystallography Open Database"}, "ground_state": {"method": "r²SCAN+rVV10", "program": "dft", "energy_above_hull_meV_per_atom": 204, "band_gap_eV": 1.58, "magnetic_order": "none"}, "notes_on_the_results": {"notes": ["Spin–orbit coupling doesn't change the gap in r²SCAN on this structure, and so is taken not to change HSE06's."]}, "run_times": {"this_property": ["HSE06 single point with band energies (64 atoms, 18 k-points, bands at 7 k-points): 83 s on 32 vCPUs (Intel Xeon).", "r²SCAN single point, 2 runs (64 atoms): 8 s (18 k-points) and 44 s (60 k-points) on 16 vCPUs.", "r²SCAN single point with band energies, 3 runs (64 atoms, 18 k-points): from 31 s (bands at 55 k-points) to 91 s (bands at 56 k-points) on 16 vCPUs (Intel Xeon), summing to 2.8 min.", "r²SCAN+SOC single point with band energies (64 atoms, 18 k-points, with a search for the band edges over many further k-points): 97 s on 16 vCPUs (AMD EPYC).", "Together these used 2.2 vCPU-hours.", "Of these, the runs added for a study of the band edges with spin–orbit coupling (methods run: r²SCAN, r²SCAN+SOC) used 85 vCPU-minutes.", "A calculation may also rest on runs that weren't added for it."]}}